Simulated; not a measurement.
{"material": "amorphous Nb₀.₆Hf₀.₄O₂.₃ on InGaAs₂", "family": "amorphous insulators on silicon, germanium and other cubic channels", "design": {"channel": "InGaAs2", "host": "Nb", "guest": "Hf", "share": 0.4, "nitrogen": 0}, "what": "one cell of amorphous Nb₀.₆Hf₀.₄O₂.₃", "formula": "Hf12Nb18O69", "method": "Quenched from the melt with the learned potential PET-MAD, which also gave the vibrations, and relaxed with its cell in r²SCAN (our DFT code). The gap with vibrations is from one snapshot, so its difference from the gap at rest is noisy. A gap is at Γ. It passes over one filled level for every 20 anions, and up to as many empty ones that are spread over fewer than ten atoms. The number of empty levels that are passed over is 1 in r²SCAN, 1 in HSE06, and in dielectric-dependent PBE0 1 at rest and 3 in the snapshot. So those four gaps may not all end on the same level. With 1 empty level passed over in each, and the same filled ones, the gaps would be 3.40, 4.41, 5.02 and 4.85 eV. Our DFT code is version 0.2.0, and VASP is version 6.6.1, in our patched build r10. PET-MAD gives forces in two ways, as the gradient of its energy and by a quicker direct prediction, which needn't agree with it. This cell was quenched with the gradient, and the glasses in the method's own check against measurements with the direct forces. The optical permittivity is from r²SCAN in VASP.", "check_against_measurements": {"summary": "This method failed its check, against internal photoemission from one group on 12 channels and photoemission from seven groups on silicon. Between channels, a change in the insulator's conduction edge over the channel's valence edge was 0.68 eV off (root mean square), where 0.5 was allowed and predicting no change gives 0.70. A change of insulator was 0.69 eV off for electrons, against 0.64, and 0.87 for holes, against 0.92. Without silica, both were about twice as far off as predicting no change. Against internal photoemission, the conduction edges of insulators other than silica lay 0.5 eV too low on silicon, on average, and 0.5 eV too high on germanium. Barriers for holes were 0.7 eV too high on average, and Al₂O₃'s and HfO₂'s on silicon 0.9 to 2.3 eV too high. Nine of the alloy channels weren't compared, SiGe among them. The channel's gap, which the barrier for electrons subtracts, is unchecked, as are the density, the permittivity and the bonds.", "properties": {}}, "caveats": ["By our own rule, a cell is partly crystallised if its cations' strongest Bragg peak is over half a perfect crystal's. Glassy ones have 0.15 to 0.4 of it, and some lie between.", "The hybrid's gaps of these glasses can miss those of real films by about 2 eV either way. Silica's is 9.9 eV against a measured 8.9 (Afanas'ev and Stesmans, 2000)."], "quench_ps": 14.1, "partly_crystallised": false, "density_g_cm3": 5.826, "optical_permittivity_zz": 4.298, "gap_ev": {"r2scan": 3.395, "hse06": 4.411, "dielectric_dependent_pbe0": 5.024, "dielectric_dependent_pbe0_with_vibrations": 4.934}, "cations": {"Hf": {"anions_around": 6.417, "median_bond_angstrom": 2.106}, "Nb": {"anions_around": 5.5, "median_bond_angstrom": 1.958}}, "largest_force_left_ev_angstrom": 0.043, "structure_from_learned_potential": {"lattice_angstrom": [[11.249, 0.0, 0.0], [0.0, 11.249, 0.0], [0.0, 0.0, 11.249]], "sites_fractional": [["Hf", 0.13, 0.2417, 0.9094], ["Hf", 0.361, 0.5224, 0.228], ["Hf", 0.8575, 0.2599, 0.0443], ["Nb", 0.3194, 0.3842, 0.7551], ["Nb", 0.8112, 0.1521, 0.2971], ["O", 0.4379, 0.1052, 0.1406], ["O", 0.8045, 0.7271, 0.8582], ["Nb", 0.6752, 0.346, 0.5079], ["O", 0.1758, 0.3631, 0.384], ["O", 0.8043, 0.8022, 0.596], ["O", 0.9478, 0.0388, 0.2927], ["O", 0.8122, 0.7451, 0.217], ["O", 0.0434, 0.4199, 0.5967], ["Hf", 0.4829, 0.7274, 0.4635], ["O", 0.1996, 0.4131, 0.8749], ["O", 0.9042, 0.95, 0.7845], ["O", 0.163, 0.804, 0.5315], ["O", 0.2268, 0.1425, 0.5131], ["O", 0.1923, 0.597, 0.6587], ["O", 0.927, 0.2853, 0.7715], ["O", 0.4977, 0.6436, 0.2781], ["O", 0.0594, 0.7732, 0.239], ["Hf", 0.0719, 0.5255, 0.006], ["O", 0.0224, 0.3444, 0.0173], ["Nb", 0.1595, 0.0903, 0.6516], ["O", 0.8664, 0.8957, 0.0244], ["Nb", 0.8956, 0.7771, 0.7275], ["Nb", 0.6317, 0.735, 0.2324], ["O", 0.5454, 0.8872, 0.5119], ["O", 0.3973, 0.3683, 0.3058], ["O", 0.2694, 0.2021, 0.9991], ["O", 0.9418, 0.6456, 0.0594], ["O", 0.7717, 0.4458, 0.6246], ["O", 0.3847, 0.734, 0.6136], ["O", 0.3466, 0.8698, 0.0817], ["Nb", 0.4819, 0.6779, 0.7576], ["Nb", 0.2047, 0.7907, 0.0918], ["O", 0.7613, 0.2144, 0.6119], ["O", 0.419, 0.0897, 0.3778], ["O", 0.5882, 0.5826, 0.8786], ["Nb", 0.6049, 0.487, 0.0117], ["O", 0.2016, 0.233, 0.7377], ["O", 0.9872, 0.0941, 0.6181], ["O", 0.7088, 0.0356, 0.7347], ["Nb", 0.8572, 0.1354, 0.717], ["Nb", 0.8003, 0.7437, 0.0291], ["Nb", 0.9309, 0.4495, 0.7064], ["O", 0.2334, 0.9532, 0.6939], ["Nb", 0.2179, 0.7605, 0.6875], ["O", 0.1735, 0.6734, 0.9832], ["O", 0.0873, 0.0771, 0.8389], ["Hf", 0.3484, 0.2633, 0.4349], ["O", 0.7648, 0.2997, 0.3785], ["O", 0.6471, 0.7919, 0.0615], ["O", 0.9018, 0.618, 0.6524], ["O", 0.2099, 0.4519, 0.1344], ["O", 0.0148, 0.1253, 0.054], ["Nb", 0.9502, 0.6396, 0.2657], ["Nb", 0.9685, 0.9985, 0.9358], ["O", 0.0846, 0.6094, 0.3918], ["O", 0.9294, 0.2692, 0.2207], ["O", 0.2617, 0.6801, 0.2047], ["O", 0.314, 0.6032, 0.4185], ["O", 0.5382, 0.3159, 0.0362], ["O", 0.5596, 0.8847, 0.2497], ["Hf", 0.7504, 0.6272, 0.5347], ["O", 0.0953, 0.9259, 0.0476], ["Nb", 0.0832, 0.0376, 0.197], ["O", 0.9975, 0.4947, 0.1963], ["O", 0.0623, 0.7794, 0.7613], ["O", 0.5293, 0.2572, 0.5041], ["O", 0.7524, 0.3861, 0.9942], ["O", 0.7477, 0.1518, 0.1496], ["O", 0.2075, 0.9359, 0.2551], ["O", 0.335, 0.7398, 0.8179], ["O", 0.6642, 0.7238, 0.4018], ["O", 0.5557, 0.8317, 0.7982], ["O", 0.6869, 0.5848, 0.118], ["Nb", 0.4399, 0.1932, 0.0032], ["Hf", 0.552, 0.0532, 0.488], ["Hf", 0.1822, 0.5046, 0.5044], ["O", 0.1647, 0.1728, 0.2312], ["O", 0.9828, 0.5149, 0.8489], ["O", 0.5217, 0.0725, 0.9156], ["O", 0.4765, 0.0669, 0.6543], ["O", 0.8571, 0.5934, 0.3927], ["O", 0.4201, 0.2844, 0.8281], ["O", 0.3111, 0.3773, 0.5755], ["Hf", 0.0995, 0.3459, 0.2278], ["Hf", 0.1996, 0.7555, 0.3679], ["O", 0.3649, 0.8319, 0.3728], ["Hf", 0.4004, 0.9592, 0.2407], ["O", 0.6291, 0.4924, 0.4611], ["Nb", 0.5586, 0.9947, 0.7751], ["O", 0.4558, 0.5194, 0.0814], ["O", 0.5886, 0.6579, 0.6212], ["O", 0.7071, 0.0707, 0.3967], ["O", 0.8506, 0.1294, 0.9097], ["O", 0.4119, 0.5188, 0.7507]]}, "structure_after_r2scan": {"lattice_angstrom": [[11.129, 0.094, -0.281], [0.094, 11.247, 0.033], [-0.281, 0.033, 11.208]], "sites_fractional": [["Hf", 0.1293, 0.2545, 0.8934], ["Hf", 0.359, 0.5177, 0.227], ["Hf", 0.8507, 0.2561, 0.0445], ["Nb", 0.329, 0.3901, 0.754], ["Nb", 0.8051, 0.1569, 0.299], ["O", 0.434, 0.0974, 0.1405], ["O", 0.8094, 0.7302, 0.8511], ["Nb", 0.6709, 0.3529, 0.5026], ["O", 0.176, 0.3609, 0.3815], ["O", 0.8113, 0.8056, 0.5854], ["O", 0.9462, 0.0433, 0.3075], ["O", 0.8071, 0.7452, 0.2112], ["O", 0.0503, 0.422, 0.5945], ["Hf", 0.4859, 0.7168, 0.4663], ["O", 0.2015, 0.4175, 0.8619], ["O", 0.8926, 0.9544, 0.7806], ["O", 0.1645, 0.8138, 0.5311], ["O", 0.2274, 0.136, 0.5077], ["O", 0.198, 0.6008, 0.6544], ["O", 0.9504, 0.284, 0.7684], ["O", 0.4925, 0.6411, 0.2771], ["O", 0.0497, 0.7795, 0.2418], ["Hf", 0.0653, 0.5265, 0.0115], ["O", 0.0231, 0.3342, 0.0204], ["Nb", 0.1671, 0.0899, 0.6483], ["O", 0.8506, 0.903, 0.0146], ["Nb", 0.9008, 0.7822, 0.7241], ["Nb", 0.6272, 0.728, 0.2286], ["O", 0.5505, 0.8839, 0.5089], ["O", 0.3973, 0.3628, 0.3086], ["O", 0.2703, 0.2068, 0.9914], ["O", 0.9356, 0.648, 0.0605], ["O", 0.7776, 0.4519, 0.6188], ["O", 0.3905, 0.7377, 0.6157], ["O", 0.3431, 0.861, 0.0879], ["Nb", 0.494, 0.6823, 0.7626], ["Nb", 0.2013, 0.7868, 0.0927], ["O", 0.7777, 0.2307, 0.6032], ["O", 0.4288, 0.087, 0.3855], ["O", 0.5907, 0.5888, 0.8901], ["Nb", 0.5967, 0.4821, 0.0209], ["O", 0.2146, 0.2284, 0.7338], ["O", 0.9912, 0.0918, 0.6144], ["O", 0.6968, 0.0478, 0.6901], ["Nb", 0.8645, 0.1379, 0.7103], ["Nb", 0.7946, 0.7507, 0.021], ["Nb", 0.9373, 0.4502, 0.7012], ["O", 0.2377, 0.9529, 0.7038], ["Nb", 0.225, 0.7628, 0.6875], ["O", 0.1672, 0.67, 0.9818], ["O", 0.0799, 0.0829, 0.8439], ["Hf", 0.3526, 0.2564, 0.4367], ["O", 0.7471, 0.3074, 0.3672], ["O", 0.6367, 0.7746, 0.0524], ["O", 0.913, 0.6212, 0.6525], ["O", 0.2065, 0.446, 0.1322], ["O", 0.9843, 0.1095, 0.0702], ["Nb", 0.9484, 0.639, 0.2662], ["Nb", 0.9665, 0.0011, 0.9351], ["O", 0.0845, 0.6137, 0.3942], ["O", 0.9233, 0.273, 0.2232], ["O", 0.2495, 0.6719, 0.2096], ["O", 0.3188, 0.6006, 0.4243], ["O", 0.5364, 0.3131, 0.0614], ["O", 0.559, 0.8803, 0.2401], ["Hf", 0.7567, 0.6314, 0.533], ["O", 0.0897, 0.9239, 0.0488], ["Nb", 0.0731, 0.0288, 0.2069], ["O", 0.9985, 0.4945, 0.1967], ["O", 0.0686, 0.7864, 0.7613], ["O", 0.533, 0.2562, 0.5155], ["O", 0.7434, 0.384, 0.9909], ["O", 0.7417, 0.1504, 0.1473], ["O", 0.2081, 0.9286, 0.2591], ["O", 0.3451, 0.74, 0.822], ["O", 0.6645, 0.7232, 0.3989], ["O", 0.565, 0.8401, 0.8008], ["O", 0.6746, 0.5662, 0.1395], ["Nb", 0.4426, 0.1926, 0.0085], ["Hf", 0.5681, 0.0479, 0.5066], ["Hf", 0.1874, 0.5023, 0.5021], ["O", 0.161, 0.1622, 0.2298], ["O", 0.9759, 0.5095, 0.8534], ["O", 0.5383, 0.0832, 0.9181], ["O", 0.4598, 0.0565, 0.6601], ["O", 0.8561, 0.5895, 0.3891], ["O", 0.4332, 0.2945, 0.8374], ["O", 0.3174, 0.3729, 0.5762], ["Hf", 0.0973, 0.3381, 0.2226], ["Hf", 0.1992, 0.759, 0.3707], ["O", 0.3685, 0.8255, 0.3743], ["Hf", 0.4012, 0.959, 0.2499], ["O", 0.6152, 0.5011, 0.4637], ["Nb", 0.5645, 0.0026, 0.7769], ["O", 0.4417, 0.518, 0.0764], ["O", 0.6019, 0.6626, 0.629], ["O", 0.7093, 0.0735, 0.3989], ["O", 0.8439, 0.1374, 0.8968], ["O", 0.421, 0.5228, 0.7447]]}, "run_times": ["r²SCAN and HSE06 on the channel's crystal in our DFT code (8 atoms): 279 s on 16 vCPUs (AMD EPYC).", "melt and quench of the insulator on the channel with PET-MAD, 10 runs (232 atoms): 869 to 1,632 s each on 16 vCPUs (AMD EPYC).", "r²SCAN relaxation of the stack in our DFT code, 10 runs (232 atoms): 339 to 952 s each on 16 vCPUs (AMD EPYC, Intel Xeon).", "melt, quench and vibrations of the glass with PET-MAD, on its energy's gradient, 6 runs (99 atoms): 2,327 to 3,731 s each on 4 vCPUs (AMD EPYC, Intel Xeon).", "r²SCAN relaxation of the glass in our DFT code, 6 runs (99 atoms): 388 to 841 s each on 16 vCPUs (AMD EPYC, Intel Xeon).", "levels of the glass in our DFT code, once with HSE06 and twice with dielectric-dependent PBE0, 6 runs (99 atoms): 376 to 937 s each on 16 vCPUs (AMD EPYC, Intel Xeon)."]}